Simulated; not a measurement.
{"formula": "Li2Th(AsO4)2", "space_group": "P2_1/c", "property": "elastic stiffness", "method": {"name": "r²SCAN, from the stresses under strains of about 1% with the atoms relaxed, at 0 K", "program": "dft", "known_error": "In our tests of r²SCAN on semiconductors and insulators without moments, the bulk modulus was typically 6% from the measured one (167 crystals), and the shear modulus 4%, mostly too high (57)."}, "notes": ["The constants are the independent ones, in Voigt's notation, with x along a and y in the plane of a and b.", "The first three moduli are a polycrystal's, as Hill's means of Reuss's and Voigt's bounds, and they give the sound speeds and the Debye temperature. The hydrostatic bulk modulus is a single crystal's, in the limit of zero pressure. The minimum conductivity is Cahill's estimate of what vibrations alone would carry in the same solid fully disordered, at high temperature, and isn't the crystal's.", "An elastically stable crystal can still have unstable vibrations.", "The values leave out spin–orbit coupling.", "The remaining notes are on the crystal's structure and ground state.", "The gap in r²SCAN is typically 20 to 30% too narrow, by our tests."], "structure": {"cell": {"a": 9.069, "b": 13.746, "c": 5.65, "beta": 106.06}, "sites": [["Li", "4e", 0.1047, 0.2473, 0.413], ["Li", "4e", 0.2354, 0.0652, 0.7108], ["Th", "4e", 0.3742, 0.6347, 0.5676], ["As", "4e", 0.1387, 0.6224, 0.9082], ["As", "4e", 0.3737, 0.1337, 0.2753], ["O", "4e", 0.047, 0.1473, 0.6373], ["O", "4e", 0.1867, 0.5485, 0.704], ["O", "4e", 0.2033, 0.1853, 0.2047], ["O", "4e", 0.2171, 0.5754, 0.192], ["O", "4e", 0.2298, 0.7254, 0.8497], ["O", "4e", 0.3965, 0.0549, 0.0526], ["O", "4e", 0.4225, 0.0916, 0.5669], ["O", "4e", 0.5096, 0.2149, 0.2369]], "relaxed_in": "r²SCAN", "starting_structure": "a measured one from the Crystallography Open Database"}, "values": {"bulk_modulus_GPa": 67.4, "shear_modulus_GPa": 34.1, "young_modulus_GPa": 87.5, "poisson_ratio": 0.28, "elastically_stable": true, "elastic_constants_GPa": {"C11": 92.7, "C12": 50.5, "C13": 49.5, "C22": 107, "C23": 37.0, "C33": 153, "C44": 38.3, "C55": 31.6, "C66": 40.9, "C15": -17.1, "C25": 2.5, "C35": -11.9, "C46": -0.6}, "density_g_per_cm3": 5.14, "hydrostatic_bulk_modulus_GPa": 65.1, "bulk_modulus_bounds_GPa": [65.1, 69.6], "shear_modulus_bounds_GPa": [31.6, 36.5], "universal_anisotropy_index": 0.85, "bulk_over_shear_modulus": 1.98, "young_moduli_along_x_y_z_GPa": [53.8, 73.4, 125], "linear_compressibilities_along_x_y_z_per_TPa": [7.38, 4.58, 3.42], "longitudinal_sound_speed_km_per_s": 4.68, "transverse_sound_speed_km_per_s": 2.57, "mean_sound_speed_km_per_s": 2.87, "debye_temperature_K": 363, "minimum_lattice_thermal_conductivity_W_per_m_K": 0.99}, "ground_state": {"method": "r²SCAN", "program": "dft", "energy_above_hull_meV_per_atom": 1, "magnetic_order": "none"}, "run_times": {"this_property": ["r²SCAN relaxation in a fixed cell for the elastic constants, 9 runs (52 atoms, 40 k-points): from 54 s (4 steps) to 2.4 min (8 steps) on 16 vCPUs (Intel Xeon), summing to 15 min."]}}